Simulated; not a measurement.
{"formula": "LaAl3", "space_group": "P6_3/mmc", "property": "relaxed structure and ground state", "method": {"name": "PBE0", "program": "dft", "in_general": "The crystal is relaxed with density functional theory in a plane-wave PAW code, using PBE0, a hybrid functional with a quarter of exact exchange, with spin. DFT starts from a learned potential's guess (PET-MAD or PET-OMat) where that lies near the starting structure, and from the starting structure too where the guess goes far. A few collinear magnetic orders are tried wherever a moment survives, and the relaxation keeps the starting symmetry unless such an order lowers it. All this is at 0 K, for perfectly ordered crystals, without zero-point energy, spin–orbit coupling, a Hubbard U or long-range dispersion forces. Here r²SCAN relaxes each crystal first and searches its magnetic orders. PBE0 then relaxes it again on a coarser k-mesh, and its energy is corrected to the usual mesh by the change that r²SCAN shows between the two. In HSE06, where we tested it, that leaves an error of about 2 meV per atom in an insulator, and up to 20 in a metal. Where both functionals give a crystal no moments and a gap of over 0.15 eV, and r²SCAN shows that the coarser mesh displaces its structure, that is corrected in the same way."}, "notes": ["PBE0 began from r²SCAN's result, and ran on a coarser k-mesh. Its energy is corrected to the usual mesh by the change that r²SCAN shows between the two, which in a metal leaves it uncertain by 5 to 20 meV per atom."], "values": {"volume_Å3_per_atom": 22.22, "density_g_per_cm3": 4.11, "formation_energy_eV_per_atom": -0.548, "band_gap_eV": 0.0, "magnetic_order": "none"}, "structure": {"cell": {"a": 6.612, "c": 4.695}, "sites": [["La", "2c", "1/3", "2/3", 0.25], ["Al", "6h", 0.8629, 0.7258, 0.25]], "relaxed_in": "PBE0", "starting_structure": "a calculated one from the Materials Project", "before_relaxation": {"space_group": "P6_3/mmc", "cell": {"a": 6.695, "c": 4.622}, "sites": [["La", "2c", "1/3", "2/3", 0.25], ["Al", "6h", 0.8645, 0.729, 0.25]]}}, "notes_on_the_results": {"notes": ["Relaxed LaAl₃: space group P6_3/mmc, 8 atoms in the primitive cell, 22.22 Å³ per atom, 4.11 g/cm³", "Neighbours: La has 12 Al (6 at 3.25 and 6 at 3.32 Å) [distorted anticuboctahedron]. Al has 6 Al (2 at 2.72 and 4 at 2.82 Å) and 4 La (2 at 3.25 and 2 at 3.32 Å).", "Formation energy: −0.548 eV per atom, from double hcp La (space group P6_3/mmc) and fcc Al (space group Fm-3m).", "Magnetism: no moments.", "r²SCAN had relaxed the crystal to 22.42 Å³ per atom.", "Band gap (PBE0): none, so it is a metal."]}, "run_times": {"this_calculation": ["r²SCAN single point, 6 runs (8 atoms): from 5 s (216 k-points, spin-polarised, light settings) to 15 s (704 k-points) on 4 vCPUs, summing to 50 s.", "r²SCAN relaxation (8 atoms, 288 k-points, 6 steps): 12 s on 4 vCPUs (AMD EPYC).", "r²SCAN relaxation (8 atoms, 704 k-points, 5 steps): 5 s on 16 vCPUs (AMD EPYC).", "PBE0 relaxation (8 atoms, 96 k-points, 6 steps): 4.6 min on 16 vCPUs (Intel Xeon).", "Together these used 79 vCPU-minutes."]}}